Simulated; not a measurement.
{"formula": "As2S3", "space_group": "P2_1/c", "property": "an insulator's quasiparticle gap, as photoemission measures it", "method": {"name": "G₀W₀, starting from the crystal as relaxed in r²SCAN+rVV10", "program": "dft", "settings": {"start": "HSE06"}, "as_run": ["G₀W₀ from HSE06, by the DFT code, on the structure that r²SCAN+rVV10 relaxed in the DFT code, with the screening's full dependence on frequency and without spin–orbit coupling or phonons."], "by_quantity": ["band gap, least direct gap: G₀W₀ from HSE06"], "in_general": "One step of many-body perturbation theory corrects a starting functional's band edges for screened exchange and correlation. Excitons, phonons and spin–orbit coupling, which usually lower absorption edges, are left out. Started from r²SCAN it averaged 0.1 eV above 24 simple solids' measured gaps, and started from HSE06 0.3, scattering by 0.2. From r²SCAN, shallow filled d levels left gaps too narrow, by 1.4 eV in CuCl and 0.5 in ZnO, probably partly because our basis is incomplete. The DFT code calculates the quasiparticle levels. Our own scripts extrapolate them in plane waves and k-points, interpolate the corrections onto the crystal's denser bands, and for heavy atoms may estimate spin–orbit coupling from its effect in r²SCAN."}, "notes": ["G₀W₀ from HSE06, by the DFT code, on the structure that r²SCAN+rVV10 relaxed in the DFT code, with the screening's full dependence on frequency and without spin–orbit coupling or phonons."], "caution": "Some of these results are doubtful; see the notes after them.", "values": {"band_gap_by_G₀W₀_from_HSE06_in_eV": 3.2, "least_direct_gap_by_G₀W₀_from_HSE06_in_eV": 3.43, "excess_of_the_least_direct_gap_over_the_band_gap_by_G₀W₀_from_HSE06_in_eV": 0.23}, "structure": {"cell": {"a": 4.28, "b": 9.634, "c": 12.196, "beta": 110.06}, "sites": [["As", "4e", 0.0988, 0.3074, 0.2342], ["As", "4e", 0.3759, 0.179, 0.0129], ["S", "4e", 0.0572, 0.706, 0.1224], ["S", "4e", 0.1669, 0.1027, 0.1516], ["S", "4e", 0.3868, 0.6222, 0.9006]], "relaxed_in": "r²SCAN+rVV10", "starting_structure": "a measured one from the Crystallography Open Database"}, "notes_on_the_results": {"notes": ["Band gap by G₀W₀: 3.20 eV, indirect, from the zone-boundary point k = (0.5, 0, 0) to a point near k = (0.07, 0.29, −0.31). The least direct gap is 3.43 eV, at Γ. Here k is in the reciprocal axes of the conventional cell.", "In HSE06, G₀W₀'s two edge states lie 2.72 eV apart. With bare exact exchange in place of HSE06's exchange and correlation they would lie 8.5 eV apart, so screening takes back 5.3 eV. The quasiparticles' weights Z are 0.77 at the top and 0.80 at the bottom.", "Convergence: 12 k-points, with the screening and the empty bands cut off at 100 eV, give an unconverged 3.10 eV. Extrapolating the mesh, from 8 and 12 points, changes that by 0.00 eV. Extrapolating the basis, by runs with harder PAW files and cutoffs of up to 260 eV on a coarser mesh, from r²SCAN, and by a remainder that is fitted to higher cutoffs in small cells, changes it by +0.10 eV. An edge lies between the mesh's points, where the correction is interpolated. The numerical error is about ±0.06 eV, mostly from the basis.", "Spin–orbit coupling changes r²SCAN's gap by under 0.02 eV."], "on_the_method": {"caveats": ["An edge lies between the mesh's points, where the correction is interpolated. The numerical error is about ±0.06 eV, mostly from the basis."], "uncertainty_of_the_calculation": {"band gap": "0.06 eV"}}}, "run_times": {"this_calculation": ["G₀W₀@HSE06 quasiparticle energies with their ground state, 2 runs (20 atoms, 1,168 bands, 100 eV screening cutoff): 16 min (8 k-points) and 4.9 h (12 k-points) on 16 vCPUs (AMD EPYC).", "G₀W₀@r²SCAN quasiparticle energies with their ground state, 2 runs (20 atoms, 2 k-points): 4.1 min (1,168 bands, 100 eV screening cutoff) and 23 min (1,250 bands, 105 eV screening cutoff) on 4 vCPUs (Intel Xeon).", "G₀W₀@r²SCAN quasiparticle energies with their ground state (20 atoms, 2 k-points, 2,369 bands, 165 eV screening cutoff): 5.5 min on 16 vCPUs (Intel Xeon).", "G₀W₀@r²SCAN quasiparticle energies with their ground state (20 atoms, 2 k-points, 4,592 bands, 260 eV screening cutoff): 13 min on 60 vCPUs (AMD EPYC).", "r²SCAN+rVV10 single point with band energies (20 atoms, 20 k-points, bands at 6 k-points): 41 s on 4 vCPUs (AMD EPYC).", "r²SCAN single point (20 atoms, 20 k-points): 15 s on 4 vCPUs (Intel Xeon).", "r²SCAN single point (20 atoms, 84 k-points): 9 s on 16 vCPUs (Intel Xeon).", "r²SCAN single point with band energies, 3 runs (20 atoms, 20 k-points): from 7 s (bands at 37 k-points) to 15 s (bands at 72 k-points) on 16 vCPUs, summing to 33 s.", "r²SCAN single point with band energies (20 atoms, 20 k-points, bands at 3 k-points): 11 s on 4 vCPUs (Intel Xeon).", "r²SCAN+SOC single point with band energies (20 atoms, 20 k-points, with a search for the band edges over many further k-points): 36 min on 16 vCPUs (AMD EPYC).", "Together these used 108 vCPU-hours."]}}